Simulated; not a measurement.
{"material": "amorphous Ga₀.₉Si₀.₁O₁.₅₅ on GaN", "family": "amorphous insulators on GaN and silicon carbide", "design": {"channel": "GaN", "host": "Ga", "guest": "Si", "share": 0.1, "nitrogen": 0}, "what": "one cell of amorphous Ga₀.₉Si₀.₁O₁.₅₅", "formula": "Ga44O76Si5", "method": "Quenched from the melt with the learned potential PET-MAD, which also gave the vibrations, and relaxed with its cell in r²SCAN (our DFT code). The gap with vibrations is from one snapshot, so its difference from the gap at rest is noisy. A gap is at Γ. It passes over one filled level for every 20 anions, and up to as many empty ones that are spread over fewer than ten atoms. The optical permittivity is from r²SCAN in VASP.", "check_against_measurements": {"summary": "Barriers for holes were compared with 18 photoemission values from three groups, mostly of simple oxides on GaN. A change of insulator within one group's values was 0.63 eV off, against 1.03 eV for predicting no change, but among the metal oxides alone it was hardly better than predicting no change. Barriers for electrons failed the same check (1.6 eV off, no better than no change), and oxynitrides, the interface's own dipole and the other properties are unchecked.", "properties": {"barrier for holes": {"bar": "missed, with an error in a change of 0.63 eV, where 0.5 was allowed and predicting no change gives 1.03", "least_change_taken_as_resolved": "0.65 eV"}}, "failed": {"barrier for electrons": "an error in a change of 1.63 eV, against a bar of 0.50 and 1.60 for predicting no change"}}, "known_limit": "Against 12 measured cases on GaN and SiC, ten of this method's conduction edges were within about 0.8 eV, as often high as low. MgO's was about 3 eV too low, and that of an oxide of Al and Ti 1.5 eV too high. So a change in the barrier for electrons between insulators was no better than predicting none.", "caveats": ["By our own rule, a cell is partly crystallised if its cations' strongest Bragg peak is over half a perfect crystal's. Glassy ones have 0.15 to 0.4 of it, and some lie between.", "The hybrid's gaps of these glasses can miss those of real films by about 2 eV either way. Silica's is 9.9 eV against a measured 8.9 (Afanas'ev and Stesmans, 2000), and MgO's barriers on GaN are 2.3 eV for holes and 0.1 for electrons, against a measured 1.2 and 2.8 (Supardan and colleagues, 2019)."], "quench_ps": 14.7, "partly_crystallised": false, "density_g_cm3": 4.433, "optical_permittivity_zz": 3.065, "gap_ev": {"r2scan": 2.964, "hse06": 4.127, "dielectric_dependent_pbe0": 5.65, "dielectric_dependent_pbe0_with_vibrations": 5.488}, "cations": {"Ga": {"anions_around": 4.409, "median_bond_angstrom": 1.883}, "Si": {"anions_around": 4.0, "median_bond_angstrom": 1.627}}, "largest_force_left_ev_angstrom": 0.064, "structure_from_learned_potential": {"lattice_angstrom": [[11.854, 0.0, 0.0], [0.0, 11.854, 0.0], [0.0, 0.0, 11.854]], "sites_fractional": [["Ga", 0.5444, 0.1271, 0.6815], ["O", 0.5478, 0.2569, 0.2943], ["O", 0.7741, 0.918, 0.3684], ["O", 0.4916, 0.3785, 0.0811], ["Ga", 0.8068, 0.4817, 0.32], ["Ga", 0.1047, 0.5708, 0.1373], ["O", 0.4755, 0.2329, 0.598], ["Ga", 0.1293, 0.294, 0.4553], ["Ga", 0.0338, 0.7436, 0.6], ["Ga", 0.7033, 0.2573, 0.3208], ["Ga", 0.5218, 0.2363, 0.0237], ["O", 0.0067, 0.0546, 0.3903], ["O", 0.733, 0.1337, 0.4189], ["O", 0.3238, 0.1358, 0.2327], ["O", 0.1251, 0.2345, 0.3107], ["Ga", 0.6583, 0.456, 0.7904], ["Ga", 0.248, 0.277, 0.2237], ["O", 0.0439, 0.3022, 0.913], ["Ga", 0.4772, 0.1263, 0.2459], ["Ga", 0.5367, 0.474, 0.526], ["O", 0.5125, 0.6267, 0.5585], ["Ga", 0.8025, 0.1019, 0.0943], ["O", 0.0964, 0.4054, 0.1423], ["O", 0.0501, 0.0246, 0.95], ["O", 0.6383, 0.0457, 0.5786], ["O", 0.7599, 0.7064, 0.5558], ["O", 0.1283, 0.6474, 0.2827], ["Si", 0.9209, 0.7193, 0.1294], ["O", 0.1523, 0.815, 0.6639], ["O", 0.9161, 0.3774, 0.2725], ["O", 0.9509, 0.6988, 0.7266], ["O", 0.3435, 0.8193, 0.7863], ["O", 0.6384, 0.128, 0.7988], ["Ga", 0.7305, 0.3779, 0.0789], ["O", 0.6295, 0.8094, 0.1894], ["O", 0.9512, 0.5898, 0.1484], ["O", 0.688, 0.4261, 0.2194], ["O", 0.5082, 0.1043, 0.0966], ["O", 0.9175, 0.5725, 0.3936], ["Ga", 0.2586, 0.0841, 0.0957], ["Ga", 0.043, 0.107, 0.2555], ["O", 0.3455, 0.3893, 0.2606], ["O", 0.6656, 0.2738, 0.984], ["Ga", 0.3324, 0.464, 0.3958], ["Ga", 0.6119, 0.7452, 0.5762], ["Ga", 0.514, 0.4112, 0.2362], ["Si", 0.2391, 0.7418, 0.7383], ["Ga", 0.3885, 0.3461, 0.8417], ["Ga", 0.4193, 0.0408, 0.8983], ["Ga", 0.036, 0.6139, 0.848], ["O", 0.5485, 0.8055, 0.7075], ["O", 0.1146, 0.5365, 0.9772], ["O", 0.423, 0.6358, 0.9315], ["O", 0.359, 0.8194, 0.2706], ["O", 0.2629, 0.2405, 0.5114], ["O", 0.2929, 0.0102, 0.9724], ["Ga", 0.2794, 0.6913, 0.2594], ["O", 0.8111, 0.7385, 0.051], ["O", 0.863, 0.4887, 0.6203], ["Ga", 0.9142, 0.9544, 0.4476], ["Ga", 0.7775, 0.3692, 0.5734], ["O", 0.5065, 0.4813, 0.3762], ["O", 0.3693, 0.8394, 0.5308], ["O", 0.0772, 0.5976, 0.5538], ["O", 0.5129, 0.5752, 0.1604], ["Ga", 0.9268, 0.4152, 0.8857], ["Ga", 0.7802, 0.8929, 0.2113], ["O", 0.2251, 0.2425, 0.0699], ["Ga", 0.3646, 0.6762, 0.5378], ["Ga", 0.5175, 0.5201, 0.0036], ["O", 0.0155, 0.3329, 0.5474], ["O", 0.8857, 0.382, 0.0479], ["O", 0.8478, 0.1459, 0.9493], ["O", 0.7116, 0.9742, 0.0919], ["Si", 0.7626, 0.1131, 0.5558], ["O", 0.434, 0.2051, 0.8986], ["Ga", 0.2715, 0.5938, 0.9588], ["O", 0.6261, 0.7397, 0.9449], ["Ga", 0.4371, 0.8734, 0.3864], ["Ga", 0.034, 0.941, 0.075], ["O", 0.7217, 0.6259, 0.3313], ["Si", 0.3533, 0.2944, 0.596], ["Si", 0.9697, 0.3452, 0.1551], ["O", 0.7905, 0.3624, 0.8165], ["O", 0.7788, 0.2262, 0.6263], ["Ga", 0.8203, 0.6269, 0.6776], ["O", 0.708, 0.6056, 0.782], ["Ga", 0.4216, 0.8926, 0.6699], ["Ga", 0.0743, 0.5621, 0.3999], ["O", 0.0391, 0.4729, 0.7749], ["Ga", 0.8418, 0.7119, 0.4028], ["O", 0.3847, 0.423, 0.5432], ["Ga", 0.4929, 0.7655, 0.8607], ["O", 0.1801, 0.6864, 0.8506], ["O", 0.2932, 0.6401, 0.6656], ["O", 0.3223, 0.6225, 0.3998], ["O", 0.8811, 0.7768, 0.251], ["Ga", 0.0034, 0.1642, 0.9694], ["O", 0.173, 0.4412, 0.4069], ["O", 0.8958, 0.5717, 0.9068], ["Ga", 0.6181, 0.6607, 0.2249], ["O", 0.5781, 0.8385, 0.4549], ["O", 0.7583, 0.2186, 0.1812], ["O", 0.5043, 0.9105, 0.9355], ["O", 0.5181, 0.4357, 0.8526], ["Ga", 0.1646, 0.3696, 0.9913], ["O", 0.9902, 0.208, 0.1319], ["O", 0.3046, 0.3161, 0.7206], ["O", 0.5082, 0.0122, 0.3501], ["Ga", 0.754, 0.6411, 0.9411], ["O", 0.856, 0.0185, 0.5746], ["O", 0.0288, 0.7882, 0.0789], ["Ga", 0.614, 0.867, 0.0379], ["O", 0.639, 0.4272, 0.6318], ["O", 0.955, 0.8038, 0.479], ["O", 0.6785, 0.5103, 0.9917], ["O", 0.7433, 0.3745, 0.4229], ["Ga", 0.6425, 0.9839, 0.4266], ["O", 0.1371, 0.015, 0.1693], ["Ga", 0.7415, 0.2166, 0.8588], ["Ga", 0.0205, 0.4637, 0.6232], ["O", 0.9077, 0.0003, 0.1644], ["O", 0.297, 0.433, 0.9356], ["O", 0.4298, 0.0312, 0.7334], ["O", 0.2565, 0.6237, 0.1165]]}, "structure_after_r2scan": {"lattice_angstrom": [[12.108, -0.026, -0.253], [-0.026, 11.725, 0.125], [-0.253, 0.125, 11.68]], "sites_fractional": [["Ga", 0.5437, 0.1237, 0.6824], ["O", 0.5505, 0.2577, 0.2918], ["O", 0.7728, 0.9167, 0.3682], ["O", 0.4937, 0.3761, 0.0765], ["Ga", 0.8139, 0.477, 0.3247], ["Ga", 0.1037, 0.5733, 0.1376], ["O", 0.4769, 0.236, 0.5993], ["Ga", 0.1328, 0.2961, 0.4552], ["Ga", 0.0361, 0.7442, 0.599], ["Ga", 0.7041, 0.2584, 0.32], ["Ga", 0.528, 0.2346, 0.0194], ["O", 0.0018, 0.0582, 0.3957], ["O", 0.7292, 0.1318, 0.4231], ["O", 0.3265, 0.1338, 0.2284], ["O", 0.1309, 0.2306, 0.3121], ["Ga", 0.6542, 0.4605, 0.7963], ["Ga", 0.248, 0.2732, 0.2238], ["O", 0.0359, 0.3046, 0.913], ["Ga", 0.4768, 0.1273, 0.2421], ["Ga", 0.5366, 0.474, 0.5251], ["O", 0.5144, 0.6255, 0.5632], ["Ga", 0.8041, 0.1017, 0.0951], ["O", 0.0954, 0.4055, 0.1441], ["O", 0.051, 0.0269, 0.953], ["O", 0.6369, 0.0419, 0.5829], ["O", 0.7597, 0.709, 0.5584], ["O", 0.1286, 0.6543, 0.282], ["Si", 0.9203, 0.718, 0.1302], ["O", 0.1561, 0.8168, 0.6575], ["O", 0.922, 0.3757, 0.2769], ["O", 0.9552, 0.7019, 0.7249], ["O", 0.345, 0.8193, 0.7837], ["O", 0.6348, 0.1243, 0.8056], ["Ga", 0.7342, 0.375, 0.0798], ["O", 0.6331, 0.805, 0.1899], ["O", 0.9525, 0.5874, 0.1489], ["O", 0.6948, 0.424, 0.2198], ["O", 0.5127, 0.1014, 0.0957], ["O", 0.9218, 0.5729, 0.3949], ["Ga", 0.2505, 0.0812, 0.0929], ["Ga", 0.0452, 0.1049, 0.2601], ["O", 0.3457, 0.3878, 0.2574], ["O", 0.6673, 0.2741, 0.9801], ["Ga", 0.3302, 0.466, 0.3899], ["Ga", 0.6144, 0.7436, 0.5838], ["Ga", 0.5112, 0.411, 0.234], ["Si", 0.242, 0.7406, 0.7343], ["Ga", 0.3838, 0.3514, 0.8429], ["Ga", 0.4146, 0.0418, 0.9], ["Ga", 0.0362, 0.6165, 0.8475], ["O", 0.5454, 0.8062, 0.709], ["O", 0.1125, 0.5394, 0.978], ["O", 0.42, 0.6355, 0.9336], ["O", 0.3589, 0.8252, 0.2641], ["O", 0.2677, 0.2407, 0.506], ["O", 0.2915, 0.0094, 0.9719], ["Ga", 0.2759, 0.699, 0.2578], ["O", 0.8138, 0.7411, 0.0453], ["O", 0.8641, 0.4884, 0.6196], ["Ga", 0.9091, 0.9581, 0.4515], ["Ga", 0.7726, 0.3683, 0.5837], ["O", 0.5107, 0.4855, 0.3722], ["O", 0.3711, 0.8404, 0.5256], ["O", 0.0795, 0.5977, 0.5555], ["O", 0.5183, 0.5716, 0.1568], ["Ga", 0.9221, 0.4186, 0.8844], ["Ga", 0.7806, 0.8897, 0.2107], ["O", 0.2153, 0.2407, 0.068], ["Ga", 0.3697, 0.6754, 0.5387], ["Ga", 0.5204, 0.5212, 0.0], ["O", 0.0247, 0.3319, 0.5478], ["O", 0.8846, 0.3835, 0.0485], ["O", 0.8471, 0.1452, 0.9486], ["O", 0.7123, 0.9742, 0.089], ["Si", 0.7585, 0.1088, 0.563], ["O", 0.4323, 0.2067, 0.8964], ["Ga", 0.2717, 0.5947, 0.9609], ["O", 0.6227, 0.7373, 0.9463], ["Ga", 0.4389, 0.8747, 0.3838], ["Ga", 0.0308, 0.9403, 0.0791], ["O", 0.7253, 0.6202, 0.3368], ["Si", 0.3563, 0.2958, 0.5939], ["Si", 0.9713, 0.3462, 0.158], ["O", 0.7863, 0.3657, 0.8144], ["O", 0.7774, 0.2211, 0.637], ["Ga", 0.825, 0.6263, 0.6813], ["O", 0.7076, 0.6113, 0.7763], ["Ga", 0.4207, 0.8943, 0.667], ["Ga", 0.0756, 0.5652, 0.3993], ["O", 0.0349, 0.4745, 0.7766], ["Ga", 0.8407, 0.7099, 0.4069], ["O", 0.3871, 0.4256, 0.5386], ["Ga", 0.4889, 0.765, 0.8615], ["O", 0.1835, 0.6842, 0.8462], ["O", 0.2961, 0.6397, 0.6637], ["O", 0.3265, 0.6248, 0.3966], ["O", 0.8792, 0.7722, 0.2513], ["Ga", 0.9995, 0.1652, 0.9712], ["O", 0.1744, 0.4446, 0.4017], ["O", 0.8938, 0.5761, 0.901], ["Ga", 0.6186, 0.6557, 0.2314], ["O", 0.5786, 0.8347, 0.4547], ["O", 0.7603, 0.2162, 0.183], ["O", 0.4989, 0.9095, 0.9374], ["O", 0.5126, 0.4415, 0.8474], ["Ga", 0.1586, 0.3722, 0.989], ["O", 0.9876, 0.2073, 0.135], ["O", 0.3052, 0.3185, 0.7156], ["O", 0.5099, 0.0131, 0.3495], ["Ga", 0.753, 0.6446, 0.9371], ["O", 0.8516, 0.0139, 0.5802], ["O", 0.0271, 0.7866, 0.0823], ["Ga", 0.6123, 0.8668, 0.0382], ["O", 0.6388, 0.4259, 0.6349], ["O", 0.9519, 0.8056, 0.4791], ["O", 0.6789, 0.5084, 0.9829], ["O", 0.7508, 0.3695, 0.4276], ["Ga", 0.6439, 0.9803, 0.4263], ["O", 0.1362, 0.0131, 0.1753], ["Ga", 0.7405, 0.2167, 0.8549], ["Ga", 0.0192, 0.4626, 0.6223], ["O", 0.9087, 0.9966, 0.1648], ["O", 0.2897, 0.4337, 0.9337], ["O", 0.4271, 0.0327, 0.7318], ["O", 0.2549, 0.6245, 0.1183]]}, "run_times": ["r²SCAN and HSE06 on the channel's crystal in our DFT code (4 atoms): 11 s on 16 vCPUs (Intel Xeon).", "melt, quench and vibrations of the glass with PET-MAD, 6 runs (125 atoms): 2,671 to 3,158 s each on 4 vCPUs (AMD EPYC).", "r²SCAN relaxation of the glass in our DFT code, 6 runs (125 atoms): 157 to 601 s each on 16 vCPUs (AMD EPYC, Intel Xeon).", "levels of the glass in our DFT code, once with HSE06 and twice with dielectric-dependent PBE0, 6 runs (125 atoms): 372 to 672 s each on 16 vCPUs (AMD EPYC).", "melt and quench of the insulator on the channel with PET-MAD, 10 runs (307 atoms): 683 to 2,522 s each on 16 vCPUs (AMD EPYC, Intel Xeon).", "r²SCAN relaxation of the stack in our DFT code, 10 runs (397 atoms): 315 to 1,356 s each on 16 vCPUs (AMD EPYC, Intel Xeon)."]}